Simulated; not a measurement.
{"formula": "SrCa5Br12", "space_group": "C2/m", "property": "band gap", "method": {"name": "HSE06, without phonons or spin–orbit coupling, but for the values that name the coupling", "program": "dft"}, "notes": ["Whether the gap is direct is left open, since the calculated cell is nearly 3 copies of a smaller one, whose bands it folds together."], "values": {"band_gap_eV": 5.76, "gap_type": null, "least_direct_gap_eV": null, "band_gap_with_spin_orbit_eV": 5.68}, "structure": {"cell": {"a": 7.414, "b": 12.84, "c": 12.674, "beta": 101.24}, "sites": [["Sr", "2a", 0, 0, 0], ["Ca", "2d", 0, 0.5, 0.5], ["Ca", "4g", 0, 0.3333, 0], ["Ca", "4h", 0, 0.1666, 0.5], ["Br", "4i", 0.125, 0, 0.3759], ["Br", "4i", 0.3056, 0, 0.8726], ["Br", "8j", 0.126, 0.3335, 0.3774], ["Br", "8j", 0.2165, 0.174, 0.1275]], "relaxed_in": "r²SCAN+rVV10", "starting_structure": "a calculated one from the Alexandria database"}, "ground_state": {"method": "r²SCAN+rVV10", "program": "dft", "energy_above_hull_meV_per_atom": 13, "band_gap_eV": 4.98, "magnetic_order": "none"}, "notes_on_the_results": {"notes": ["The gap with spin–orbit coupling is HSE06's, less the 0.08 eV that the coupling takes from the gap in r²SCAN on this structure."], "on_the_method": {"known_error": "In our tests on ten ionic halides to which it gave 4 to 6 eV, HSE06 was 1.1 to 2.6 eV narrower than the measured band gap."}}, "run_times": {"this_property": ["HSE06 single point with band energies (18 atoms, 12 k-points, bands at 3 k-points): 32 s on 16 vCPUs (Intel Xeon).", "r²SCAN single point (18 atoms, 18 k-points): 18 s on 4 vCPUs (Intel Xeon).", "r²SCAN single point (18 atoms, 63 k-points): 12 s on 16 vCPUs (Intel Xeon).", "r²SCAN single point with band energies, 2 runs (18 atoms, 18 k-points): 9 s (bands at 18 k-points) and 33 s (bands at 53 k-points) on 16 vCPUs (Intel Xeon).", "r²SCAN single point with band energies (18 atoms, 18 k-points, bands at 8 k-points): 25 s on 4 vCPUs (Intel Xeon).", "r²SCAN+SOC single point with band energies (18 atoms, 18 k-points, with a search for the band edges over many further k-points): 41 s on 16 vCPUs (Intel Xeon).", "Together these used 37 vCPU-minutes.", "Of these, the runs added for a study of the band edges with spin–orbit coupling (methods run: r²SCAN, r²SCAN+SOC) used 28 vCPU-minutes.", "A calculation may also rest on runs that weren't added for it."]}}